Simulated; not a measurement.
{"series": "Core levels after adsorption of compounds of Ta on bare monoclinic ZrO₂(-111)", "what_changes": "the ligands", "about": "These values are gathered from the members' own records, and the series may have further members that aren't given here. A pair of members is compared in the methods that have both. The methods disagree on it if two put it in opposite orders, each by more than any stated margin, and it's otherwise too close to tell if one is within that margin. Signs are counted likewise. A percentage is null where the mean size is within the margin. Agreement between methods doesn't show that they're right.", "quantities": [{"quantity": "Ta 4f7/2 binding energy from the clean face's vacuum level, in eV", "methods_and_checks": ["Plane-wave PAW DFT in VASP 6.6.1, as the difference of total energies with and without a core hole, corrected on a surface for the hole's periodic images. Each functional takes the same structure, which r²SCAN+rVV10 in our DFT code relaxed, mostly from a learned potential's proposal. Each element's binding energies are tied to one measured line, so the functionals' agreement on their size shows little, and it's their changes between members that test them. The runs have a frozen core, and on our test molecules r²SCAN's 2p shifts of Al, Si, P and S were on average 6 to 7% larger than all-electron PySCF's, by up to 0.6 eV, and some metals' were off by as large a share or more. A small shift whose initial- and final-state parts nearly cancel can be off by a larger one. A member with unlike atoms of an element gives the sort that its note names. Unless the quantity names an element, that atom can be of another element from one member to the next, as the one that binds comes first. Outside metals each face has its own zero, its vacuum level, so a change of binding energy between faces includes that of their potentials, and spectra wouldn't show it as it stands. Members can differ in their site and coverage, and their own records have the known errors."], "members": [{"member": "TaCl5", "note": "4f7/2 of Ta in TaCl5, bonded to 5 Cl, and to O of the surface; its sort is unchecked against measurements", "r²SCAN": 31.94, "HSE06": 32.03, "PBEsol": 31.31}, {"member": "Ta(NMe2)5", "note": "4f7/2 of Ta in Ta(NMe2)5, bonded to 5 N, and to O of the surface; its own record has a doubt; its sort is unchecked against measurements", "r²SCAN": 30.22, "HSE06": 30.22, "PBEsol": 29.69}], "agreement": {"margin": 0.1, "all methods": {"on_each_member's_sign": {"agree": 2, "disagree": 0}, "on_each_pair's_order": {"agree": 1, "disagree": 0}}, "HSE06 against r²SCAN": {"on_each_member's_sign": {"agree": 2, "disagree": 0}, "on_each_pair's_order": {"agree": 1, "disagree": 0}, "mean_difference": 0.045, "mean_absolute_difference_as_percent_of_the_mean_size": 0.1, "mean_absolute_difference_in_changes_between_members_as_percent_of_their_mean_size": 5.2}, "PBEsol against r²SCAN": {"on_each_member's_sign": {"agree": 2, "disagree": 0}, "on_each_pair's_order": {"agree": 1, "disagree": 0}, "mean_difference": -0.58, "mean_absolute_difference_as_percent_of_the_mean_size": 1.9, "mean_absolute_difference_in_changes_between_members_as_percent_of_their_mean_size": 5.8}}}, {"quantity": "shift of the named atom's line from the free molecule's, in eV", "methods_and_checks": ["Plane-wave PAW DFT in VASP 6.6.1, as the difference of total energies with and without a core hole, corrected on a surface for the hole's periodic images. Each functional takes the same structure, which r²SCAN+rVV10 in our DFT code relaxed, mostly from a learned potential's proposal. Each element's binding energies are tied to one measured line, so the functionals' agreement on their size shows little, and it's their changes between members that test them. The runs have a frozen core, and on our test molecules r²SCAN's 2p shifts of Al, Si, P and S were on average 6 to 7% larger than all-electron PySCF's, by up to 0.6 eV, and some metals' were off by as large a share or more. A small shift whose initial- and final-state parts nearly cancel can be off by a larger one. A member with unlike atoms of an element gives the sort that its note names. Unless the quantity names an element, that atom can be of another element from one member to the next, as the one that binds comes first. Outside metals each face has its own zero, its vacuum level, so a change of binding energy between faces includes that of their potentials, and spectra wouldn't show it as it stands. Members can differ in their site and coverage, and their own records have the known errors."], "members": [{"member": "TaCl5", "note": "4f7/2 of Ta in TaCl5, bonded to 5 Cl, and to O of the surface; counted from free TaCl5's Ta bonded to 5 Cl; its sort is unchecked against measurements", "r²SCAN": -1.91, "HSE06": -1.82, "PBEsol": -1.94}, {"member": "Ta(NMe2)5", "note": "4f7/2 of Ta in Ta(NMe2)5, bonded to 5 N, and to O of the surface; counted from free Ta(NMe2)5's Ta bonded to 5 N; its own record has a doubt; its sort is unchecked against measurements", "r²SCAN": 0.84, "HSE06": 0.88, "PBEsol": 0.8}], "agreement": {"margin": 0.1, "all methods": {"on_each_member's_sign": {"agree": 2, "disagree": 0}, "on_each_pair's_order": {"agree": 1, "disagree": 0}}, "HSE06 against r²SCAN": {"on_each_member's_sign": {"agree": 2, "disagree": 0}, "on_each_pair's_order": {"agree": 1, "disagree": 0}, "mean_difference": 0.065, "mean_absolute_difference_as_percent_of_the_mean_size": 4.7, "mean_absolute_difference_in_changes_between_members_as_percent_of_their_mean_size": 1.8}, "PBEsol against r²SCAN": {"on_each_member's_sign": {"agree": 2, "disagree": 0}, "on_each_pair's_order": {"agree": 1, "disagree": 0}, "mean_difference": -0.035, "mean_absolute_difference_as_percent_of_the_mean_size": 2.5, "mean_absolute_difference_in_changes_between_members_as_percent_of_their_mean_size": 0.4}}}, {"quantity": "shift from the substrate's own line, of a surface atom that the species has changed, in eV", "methods_and_checks": ["Plane-wave PAW DFT in VASP 6.6.1, as the difference of total energies with and without a core hole, corrected on a surface for the hole's periodic images. Each functional takes the same structure, which r²SCAN+rVV10 in our DFT code relaxed, mostly from a learned potential's proposal. Each element's binding energies are tied to one measured line, so the functionals' agreement on their size shows little, and it's their changes between members that test them. The runs have a frozen core, and on our test molecules r²SCAN's 2p shifts of Al, Si, P and S were on average 6 to 7% larger than all-electron PySCF's, by up to 0.6 eV, and some metals' were off by as large a share or more. A small shift whose initial- and final-state parts nearly cancel can be off by a larger one. A member with unlike atoms of an element gives the sort that its note names. Unless the quantity names an element, that atom can be of another element from one member to the next, as the one that binds comes first. Outside metals each face has its own zero, its vacuum level, so a change of binding energy between faces includes that of their potentials, and spectra wouldn't show it as it stands. Members can differ in their site and coverage, and their own records have the known errors."], "members": [{"member": "TaCl5", "note": "3d5/2 of surface Zr bonded to 6 O, and to Cl of the species; its sort is unchecked against measurements", "r²SCAN": 0.08, "HSE06": 0.1, "PBEsol": 0.05}, {"member": "Ta(NMe2)5", "note": "3d5/2 of surface Zr bonded to 6 O, and to N of the species; its own record has a doubt; its sort is unchecked against measurements", "r²SCAN": -0.16, "HSE06": -0.16, "PBEsol": -0.17}], "agreement": {"margin": 0.1, "all methods": {"on_each_member's_sign": {"agree": 1, "disagree": 0, "too_close_to_tell": 1}, "on_each_pair's_order": {"agree": 1, "disagree": 0}}, "HSE06 against r²SCAN": {"on_each_member's_sign": {"agree": 1, "disagree": 0, "too_close_to_tell": 1}, "on_each_pair's_order": {"agree": 1, "disagree": 0}, "mean_difference": 0.01, "mean_absolute_difference_as_percent_of_the_mean_size": 8.3, "mean_absolute_difference_in_changes_between_members_as_percent_of_their_mean_size": 8.3}, "PBEsol against r²SCAN": {"on_each_member's_sign": {"agree": 1, "disagree": 0, "too_close_to_tell": 1}, "on_each_pair's_order": {"agree": 1, "disagree": 0}, "mean_difference": -0.02, "mean_absolute_difference_as_percent_of_the_mean_size": 16.7, "mean_absolute_difference_in_changes_between_members_as_percent_of_their_mean_size": 8.3}}}]}